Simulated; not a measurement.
{"formula": "CuIn3P2Te2", "space_group": "P-4m2", "property": "surface energy and band edges", "of": {"face": "(0 0 1)", "termination": "half a plane of Cu, with Te at 1.40 Å beneath it as cut"}, "method": {"name": "r²SCAN+rVV10 on a slab, with HSE06 for the band edges that are marked so", "program": "dft", "known_error": "In our tests on ten faces, ionisation energies were on average 0.4 eV off in HSE06 and 0.8 in r²SCAN, and up to 1.1 and 1.7 too low (MgO), and seven faces' affinities 0.3 and 0.4 eV off on average, and up to 0.9 and 1.2; the surface energy is untested."}, "notes": ["The cut leaves half of one plane on each side, and a face that ends in a whole plane can have very different values.", "The cut breaks 11.0 Cu–Te (2.55 Å) bonds per nm², for the two new faces together.", "The slab is bare and stoichiometric. A learned potential (PET-OMat) chose its cut and starting positions, from which r²SCAN+rVV10 relaxed it, with its middle held. A reconstruction may have been missed.", "The remaining notes are on the crystal's structure and ground state.", "The ground state's two gaps alone don't show whether spin–orbit coupling has inverted the bands.", "r²SCAN+rVV10 puts Cu's and Ag's filled d levels too high, so such a compound's gap is typically 0.6 to 1.1 eV too narrow, and can close.", "With spin–orbit coupling a gap in r²SCAN+rVV10 is usually too narrow, unless the bands are inverted, so it needn't be nearer the real one than the gap without."], "caution": "Some of these results are doubtful; see the notes after them.", "values": {"surface_energy_J_per_m2": 0.43, "ionisation_energy_eV": 4.7, "electron_affinity_eV": 4.39, "ionisation_energy_hse06_eV": 5.04, "electron_affinity_hse06_eV": 4.23, "gap_at_face_eV": 0.31, "tensile_surface_stress_averaged_over_directions_N_per_m": 0.1, "outer_atoms_move_out_from_slab_middle_A": {"Cu": -1.35}}, "structure": {"cell": {"a": 4.262, "c": 12.137}, "sites": [["Cu", "1a", 0, 0, 0], ["In", "1d", 0, 0, 0.5], ["In", "2f", 0.5, 0.5, 0.2639], ["P", "2g", 0, 0.5, 0.3817], ["Te", "2g", 0, 0.5, 0.8845]], "relaxed_in": "r²SCAN+rVV10", "starting_structure": "a calculated one, made by putting other elements into a structure from the Materials Project or the Crystallography Open Database and relaxing it with the learned potential PET-OMat", "slab": {"atoms": 32, "thickness_A": 24.3, "surface_cell": {"a": 6.03, "b": 6.03, "gamma": 90.0}}}, "ground_state": {"method": "r²SCAN+rVV10", "program": "dft", "energy_above_hull_meV_per_atom": 12, "magnetic_order": "none"}, "notes_on_the_results": {"notes": ["Relaxing moves Cu atoms by up to 1.4 Å, so the values are of a face that has rearranged, and may no longer end as it was cut.", "The values leave out spin–orbit coupling, which takes the crystal's gap from 0.31 to 0.19 eV, and can move both band edges. If it inverts the bands, the real face may have states that cross the gap."]}, "run_times": {"this_property": ["The learned potential PET-OMat, first guess at the structure, which DFT may not use (8 atoms): 9 s on 4 vCPUs (AMD EPYC).", "The learned potential PET-OMat, screening and relaxations of candidate slabs, 3 runs (at most 128 atoms): from 33 s (1 face) to 5.0 min (14 faces) on 16 vCPUs (AMD EPYC), summing to 6.1 min.", "r²SCAN+rVV10 relaxation in a fixed cell (16 atoms, 16 k-points, cell with vacuum, 6 steps): 86 s on 4 vCPUs (Intel Xeon Platinum 8375C).", "r²SCAN+rVV10 single point, 2 runs (16 atoms): 15 s (25 k-points, cell with vacuum) and 35 s (75 k-points) on 4 vCPUs (Intel Xeon).", "r²SCAN+rVV10 relaxation in a fixed cell, 3 runs (cell with vacuum): from 27 s (32 atoms, 16 k-points, 4 steps) to 1.7 min (64 atoms, 8 k-points, 6 steps) on 16 vCPUs (AMD EPYC), summing to 2.9 min.", "r²SCAN+rVV10 single point, 7 runs: from 14 s (40 atoms, 3 k-points, cell with vacuum) to 97 s (40 atoms, 65 k-points, cell with vacuum) on 16 vCPUs (AMD EPYC), summing to 4.5 min.", "r²SCAN+rVV10 single point, 3 runs: from 16 s (8 atoms, 168 k-points) to 28 s (8 atoms, 160 k-points) on 4 vCPUs (AMD EPYC), summing to 61 s.", "r²SCAN+rVV10 single point with band energies, 2 runs (cell with vacuum): 27 s (32 atoms, 25 k-points, bands at 10 k-points) and 2.2 min (64 atoms, 10 k-points, bands at 14 k-points) on 16 vCPUs (AMD EPYC).", "r²SCAN+rVV10 single point with band energies (8 atoms, 147 k-points, bands at 1 k-point): 11 s on 4 vCPUs (AMD EPYC).", "HSE06 single point with band energies (8 atoms, 147 k-points, bands at 3 k-points): 29 s on 16 vCPUs (AMD EPYC).", "HSE06 single point (8 atoms, 147 k-points): 72 s on 16 vCPUs (AMD EPYC).", "HSE06 single point, 2 runs (cell with vacuum): 26 s (16 atoms, 9 k-points) and 1.9 min (40 atoms, 3 k-points) on 16 vCPUs (AMD EPYC).", "Together these used 5.6 vCPU-hours.", "These runs were for 3 cuts of its faces together."]}}